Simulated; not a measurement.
{"formula": "RbCdScS3", "space_group": "P2_1/m", "property": "effective masses", "method": {"name": "r²SCAN+rVV10 without spin–orbit coupling or phonons, as the bare bands' conductivity masses, averaged over each edge's carriers at 300 K", "program": "The DFT code and BoltzTraP2 26.3.1", "known_error": "In our tests against HSE06 with spin–orbit coupling, r²SCAN's mean masses were 8% off for the electrons of 12 semiconductors and 13% off for the holes of nine, which were mostly too light."}, "notes": ["A carrier's mass is the harmonic mean over directions.", "The distance to the next band is the least at one k-point, among the states within 0.1 eV of the edge.", "Coordinates of k are in the reciprocal axes of the conventional cell.", "The remaining notes are on the crystal's structure and ground state.", "The gap in r²SCAN+rVV10 is typically 20 to 30% too narrow, by our tests."], "values": {"electron_mass_mₑ": 1.0, "electron_masses_by_direction_mₑ": {"along b": 0.46, "along a": 1.5, "normal to the ab plane": 29}, "electron_density_of_states_mass_mₑ": 2.3, "effective_density_of_conduction_states_at_300_K_per_cm3": 9e+19, "conduction_bottom_at": "zone-boundary point k = (0, 0, 0.5)", "distance_to_the_next_conduction_band_eV": 0.24, "hole_mass_mₑ": 1.3, "hole_masses_by_direction_mₑ": {"at 10° from [101]": 0.93, "along b": 1.1, "at 2° from [10−1]": 4.0}, "hole_density_of_states_mass_mₑ": 2.1, "effective_density_of_valence_states_at_300_K_per_cm3": 7.4e+19, "valence_top_at": "Γ", "distance_to_the_next_valence_band_eV": 0.0}, "structure": {"cell": {"a": 8.489, "b": 3.941, "c": 9.779, "beta": 109.79}, "sites": [["Rb", "2e", 0.23, 0.25, 0.2493], ["Cd", "2e", 0.0862, 0.25, 0.6182], ["Sc", "2e", 0.6677, 0.25, 0.123], ["S", "2e", 0.124, 0.25, 0.8783], ["S", "2e", 0.5238, 0.25, 0.8562], ["S", "2e", 0.7665, 0.25, 0.446]], "relaxed_in": "r²SCAN+rVV10", "starting_structure": "a calculated one from the Alexandria database"}, "ground_state": {"method": "r²SCAN+rVV10", "program": "dft", "energy_above_hull_meV_per_atom": 72, "magnetic_order": "none"}, "notes_on_the_results": {"notes": ["The conduction band comes within 0.02 eV of its bottom at Γ too."]}, "run_times": {"this_property": ["r²SCAN+rVV10 single point with band energies, 6 runs (12 atoms, 36 k-points): from 8 s (bands at 52 k-points) to 25 s (bands at 320 k-points) on 16 vCPUs, summing to 85 s.", "r²SCAN+rVV10 single point with band energies (12 atoms, 36 k-points, bands at 1 k-point): 8 s on 4 vCPUs (AMD EPYC).", "BoltzTraP2, band interpolation and Boltzmann transport (12 atoms, 7 bands, 767 irreducible k-points): 31 s on 4 vCPUs (AMD EPYC).", "Together these used 25 vCPU-minutes."]}}